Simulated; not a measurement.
{"formula": "CdFeNpO6", "space_group": "P4_2nm", "property": "magnetic ground state among collinear orders", "method": {"name": "r²SCAN+U (U = 2.5 eV on Fe and 1 eV on Np)", "program": "dft", "known_error": "On oxides and halides with a U in our tests, it told rightly whether a magnet has a net moment or is an antiferromagnet in 158 of 184, missed measured ordered moments by 0.3 μB on average, and gave an order to 10 of 11 that really have none."}, "notes": ["The moments are spins alone, and a site's is that within a sphere whose radius is about 0.4 of its atom's shortest bond.", "A label such as O1 counts that element's sites, in the structure's order.", "The values with spin–orbit coupling rest on a further run, with no atom moved and the spins started along c. All the others leave it out.", "In our tests on oxides, the gap in r²SCAN with a U missed measured ones by 0.5 eV on average, and was about as often too wide as too narrow.", "With spin–orbit coupling a gap in r²SCAN+U is usually too narrow, so it needn't be nearer the real one than the gap without."], "caution": "Some of these results are doubtful; see the notes after them.", "structure": {"cell": {"a": 4.878, "c": 9.639}, "sites": [["Cd", "2a", 0, 0, 0], ["Fe", "2a", 0, 0, 0.3318], ["Np", "2a", 0, 0, 0.6668], ["O", "4c", 0.1789, 0.1789, 0.4997], ["O", "4c", 0.2086, 0.2086, 0.8143], ["O", "4c", 0.2086, 0.2086, 0.1817]], "relaxed_in": "r²SCAN+U (U = 2.5 eV on Fe and 1 eV on Np)", "starting_structure": "a calculated one from the Alexandria database"}, "values": {"magnetic_order": "antiferromagnetic", "kind_of_order_is_decided_in_this_method": true, "net_moment_μB_per_formula_unit": 0.0, "site_moments_μB": {"Fe": [3.98, -3.98], "O1": [0.1, -0.1], "O2": [0.06, -0.06], "O3": [0.05, -0.05]}, "with_spin_orbit": {"sizes_of_spin_moments_μB": {"Fe": 3.97}}, "without_it_on_the_same_k_points": {"sizes_of_spin_moments_μB": {"Fe": 3.98}}, "list_of_orders": [{"order": "the ground state's order (spins opposed in all of the Fe–Fe pairs at 4.88 Å and half at 5.93 Å)", "energy_meV_per_magnetic_atom": -11.0}, {"order": "spins opposed in none of the Fe–Fe pairs at 4.88 Å and all at 5.93 Å", "energy_meV_per_magnetic_atom": -6.3}, {"order": "spins opposed in half of the Fe–Fe pairs at 4.88 Å and half at 5.93 Å", "energy_meV_per_magnetic_atom": -4.7}, {"order": "spins opposed in none of the Fe–Fe pairs at 4.88 Å and half at 5.93 Å", "energy_meV_per_magnetic_atom": -3.1}, {"order": "parallel spins", "energy_meV_per_magnetic_atom": 0}]}, "ground_state": {"method": "r²SCAN+U", "program": "dft", "energy_above_hull_meV_per_atom": 121}, "notes_on_the_results": {"notes": ["By their coarse meshes of k-points, the list's energies can be several meV off.", "Spins are opposed in all of the Fe–Fe pairs at 4.88 Å and in half at 5.93 Å. The spins form alternating (110) layers, 3.4 Å apart.", "This is the lowest state found from eight collinear starts. The list's distances and energies, per Fe, are from rougher runs with fewer k-points, on the structure relaxed from parallel spins. With the full k-points, and relaxed only where that promised a gain, this state lies 10.8 meV per Fe below parallel spins. Relaxing this order promised next to no gain, so its structure is the one to which the parallel start relaxed. The list leaves out the state without moments, which lies at +2831.", "The ground state's band edges weren't searched for again with spin–orbit coupling, so its gap with that may be too wide."]}}